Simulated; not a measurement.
{"formula": "CrIr3", "space_group": "Pmmn", "property": "altermagnetism and spin splitting", "method": {"name": "r²SCAN", "program": "dft", "known_error": "Its classing of a given order agreed with a second analysis for all 137 antiferromagnets in our tests, so it is as sure as the calculated order and structure."}, "notes": ["The values leave out spin–orbit coupling.", "The remaining notes are on the crystal's structure and ground state.", "r²SCAN puts the magnetic metals Cr, Fe and Co too low in energy beside many of their compounds, so one that has been made can seem unstable, most of all where that element is among its competing phases.", "r²SCAN can give a metal moments that are too large, or that the real one lacks, and can choose the wrong order."], "values": {"is_altermagnet": false, "largest_spin_moment_within_a_sphere_μB": 2.16}, "structure": {"origin_choice": 2, "cell": {"a": 4.32, "b": 5.419, "c": 4.696}, "sites": [["Cr", "2a", 0.25, 0.25, 0.1665], ["Ir", "2b", 0.25, 0.75, 0.164], ["Ir", "4e", 0.25, 0.0012, 0.6687]], "relaxed_in": "r²SCAN", "starting_structure": "a calculated one from the Alexandria database"}, "ground_state": {"method": "r²SCAN", "program": "dft", "energy_above_hull_meV_per_atom": 66, "magnetic_order": "antiferromagnetic"}, "notes_on_the_results": {"notes": ["In the calculated order, spins are parallel out to 4.32 Å, and opposed in all of the Cr–Cr pairs at 4.67 Å and in all at 4.70 Å. The real crystal's pattern can be another.", "It isn't an altermagnet, since a translation takes one spin's atoms to the other's, which makes the two spins' bands the same at every k-point. None of the orders that were searched is one.", "The remaining notes are on the crystal's structure and ground state.", "The crystal lies 66 meV per atom above another structure of this formula, one from the Materials Project in space group Pm-3m."]}}